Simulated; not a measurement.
{"formula": "V2Pd8Pt", "space_group": "C2/m", "property": "electric field gradients and quadrupole couplings", "method": {"name": "r²SCAN", "program": "our DFT code", "known_error": "These runs use our DFT code's usual PAW data, as the ground state did."}, "notes": ["The gradients are for atoms at rest. Vzz is the tensor's principal value of largest size. A coupling is the size of eQVzz/h, for the isotope's tabulated quadrupole moment Q (Stone, IAEA, INDC(NDS)-0833, 2021). A site's number counts its element's sites in the structure's order.", "Spin–orbit coupling is left out, which can move the gradients at and beside Pt. In our tests it moved some heavy elements' by next to nothing, and Bi's in Bi₂Se₃ by over half.", "We haven't compared a gradient at Pt with measurement, so the known error doesn't cover it.", "The gradients are those of the magnetic state, whose order, uneven filling of the orbitals or slight distortion can give a site a gradient or an asymmetry that the structure's symmetry forbids. Where it makes a site's atoms differ, the largest is given. An NQR line leaves out the hyperfine field of that order, which would split it.", "The remaining notes are on the crystal's structure and ground state.", "r²SCAN can give a metal moments that are too large, or that the real one lacks, and can choose the wrong order."], "caution": "Some of these results are doubtful; see the notes after them.", "structure": {"cell": {"a": 13.9, "b": 3.918, "c": 6.168, "beta": 105.99}, "sites": [["V", "4i", 0.2753, 0, 0.3565], ["Pd", "4i", 0.0981, 0, 0.4584], ["Pd", "4i", 0.1821, 0, 0.9129], ["Pd", "4i", 0.356, 0, 0.7985], ["Pd", "4i", 0.452, 0, 0.2711], ["Pt", "2a", 0, 0, 0]], "relaxed_in": "r²SCAN", "starting_structure": "a calculated one from the Alexandria database"}, "values": {"sites": {"V": {"Vzz_1e21_V_per_m2": 1.1, "asymmetry": 0.87, "isotope": "51V", "quadrupole_coupling_size_MHz": 1.38, "highest_NQR_line_MHz": 0.271}, "Pd1": {"Vzz_1e21_V_per_m2": 4.32, "asymmetry": 0.67, "isotope": "105Pd", "quadrupole_coupling_size_MHz": 68.9, "highest_NQR_line_MHz": 19.2}, "Pd2": {"Vzz_1e21_V_per_m2": 3.24, "asymmetry": 0.85, "isotope": "105Pd", "quadrupole_coupling_size_MHz": 51.6, "highest_NQR_line_MHz": 14.0}, "Pd3": {"Vzz_1e21_V_per_m2": 4.67, "asymmetry": 0.62, "isotope": "105Pd", "quadrupole_coupling_size_MHz": 74.6, "highest_NQR_line_MHz": 21.0}, "Pd4": {"Vzz_1e21_V_per_m2": 5.24, "asymmetry": 0.05, "isotope": "105Pd", "quadrupole_coupling_size_MHz": 83.6, "highest_NQR_line_MHz": 25.1}, "Pt": {"Vzz_1e21_V_per_m2": -1.85, "asymmetry": 0.17, "Vzz_axis": "at 22° to its shortest bond (to Pd)"}}}, "ground_state": {"method": "r²SCAN", "program": "our DFT code", "energy_above_hull_meV_per_atom": 54, "magnetic_order": "ferromagnetic"}, "notes_on_the_results": {"notes": ["By Löwdin's projections in our DFT code, Pt's d orbitals hold 9.06 electrons, and dxy + dx²−y² − (dxz + dyz)/2 − dz² is +0.01, with z along the axis of Vzz. These counts move charge from anions to cations, so they compare only between sites with like neighbours, and to about 0.03 electron. A positive imbalance makes Vzz more positive, but uneven p orbitals, which aren't counted, often outweigh it.", "The gradient at Pd1, Pd2, Pd3, Pd4 and Pt is what is left of large parts that cancel. In our repeats of gradients over 0.3 × 10²¹ V/m² that passed our other checks, our DFT code's and VASP's sizes differed by over a quarter at 3 of 36 sites of Pd.", "At V, Pd1, Pd2, Pd3 and Pd4, a coarser mesh of k-points may change the gradient by up to a quarter, or by 0.04 × 10²¹ V/m² where it is small.", "Where the asymmetry is near 1, Vzz's sign and axis say little."]}, "run_times": {"this_property": ["Our DFT code, r²SCAN single point with electric field gradients (11 atoms, 1,280 k-points, spin-polarised): 4.2 min on 16 vCPUs (Intel Xeon).", "Our DFT code, r²SCAN single point with electric field gradients on a coarser k-mesh as a check (11 atoms, 600 k-points, spin-polarised): 63 s on 16 vCPUs (Intel Xeon).", "Our DFT code, r²SCAN single point (11 atoms, 640 k-points, spin-polarised): 1.9 min on 16 vCPUs (Intel Xeon).", "Together these used 1.9 vCPU-hours."]}}